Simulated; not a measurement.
{"formula": "Ga2Al4O9", "space_group": "P-3c1", "property": "phonon spectrum", "method": {"name": "harmonic phonons by finite displacements in r²SCAN", "program": "The DFT code for the forces and phonopy 4.13 for the interpolation, with our own scripts for the force constants and sums", "known_error": "In our tests of r²SCAN on insulators without moments, the highest optical frequency at Γ, without any longitudinal shift, was typically 1.3% from the measured one (91 crystals) and the entropy at 298 K 1.2% (62), with nine in ten within about 6 and 4%, but one soft polar mode was 30% too low."}, "notes": ["The force constants are from frozen waves at 8 distinct wavevectors, on a superlattice that is at least 16 Å across.", "The LO–TO splitting is from Born charges and ε∞ found by perturbation theory with r²SCAN.", "The optical frequencies at Γ are without the shift of the longitudinal modes.", "The sums over the modes are given whether or not the crystal survives to each temperature, and leave out anharmonicity and thermal expansion.", "An instability between the calculated wavevectors could be missed, as could a weak one to a uniform strain.", "The Debye temperature is that of a Debye spectrum with the same mean frequency, and can lie far from the usual one, which rests on the sound waves.", "The dispersion's lines are in the reciprocal axes of the conventional cell, and run from Γ up to the wave that doubles the primitive cell. A point with * is interpolated, which is least sure for the lowest branches, and can make a real mode imaginary. At ζ = 0 the longitudinal modes have their shift for that direction.", "The remaining notes are on the crystal's structure and ground state.", "The gap in r²SCAN is typically 20 to 30% too narrow, by our tests."], "structure": {"cell": {"a": 4.835, "c": 13.152}, "sites": [["Ga", "4c", 0, 0, 0.1448], ["Al", "4d", "1/3", "2/3", 0.018], ["Al", "4d", "1/3", "2/3", 0.3142], ["O", "6f", 0.3159, 0, 0.25], ["O", "12g", 0.0275, 0.3713, 0.918]], "relaxed_in": "r²SCAN", "starting_structure": "a calculated one from the Alexandria database"}, "values": {"has_imaginary_modes": false, "highest_frequency_cm-1": 844, "optical_frequencies_at_gamma_cm-1": [118, 118, 127, 127, 181, 198, 198, 200, 234, 247, 263, 266, 266, 274, 297, 297, 327, 327, 334, 334, 337, 356, 356, 360, 360, 368, 369, 390, 390, 403, 403, 403, 403, 419, 419, 431, 431, 441, 442, 442, 445, 461, 461, 474, 474, 493, 494, 494, 501, 517, 520, 520, 522, 530, 530, 532, 533, 533, 538, 538, 545, 547, 547, 573, 605, 613, 613, 616, 643, 643, 644, 644, 648, 651, 670, 678, 696, 696, 712, 712, 729, 729, 738, 755, 785, 794, 820], "highest_longitudinal_frequency_at_gamma_cm-1": 844, "frequencies_at_zone_boundary_cm-1": {"A": [63, 63, 63, 63, 118, 118, 173, 173, 173, 173, 219, 219, 248, 248, 281, 281, 281, 281, 323, 323, 331, 331, 331, 331, 358, 358, 358, 358, 389, 389, 398, 398, 398, 398, 410, 410, 410, 410, 436, 436, 436, 436, 468, 468, 468, 468, 485, 485, 497, 497, 504, 504, 504, 504, 511, 511, 533, 533, 533, 533, 545, 545, 545, 545, 545, 545, 610, 610, 620, 620, 620, 620, 650, 650, 673, 673, 675, 675, 675, 675, 723, 723, 723, 723, 746, 746, 788, 788, 821, 821], "M": [150, 154, 176, 177, 181, 183, 192, 204, 206, 214, 226, 230, 238, 243, 267, 268, 272, 276, 304, 324, 325, 334, 343, 345, 346, 355, 358, 358, 363, 370, 374, 382, 383, 394, 398, 401, 404, 412, 416, 426, 437, 445, 447, 455, 457, 463, 465, 468, 470, 473, 476, 490, 492, 500, 519, 521, 523, 526, 526, 535, 539, 554, 571, 571, 574, 579, 589, 599, 604, 606, 612, 623, 638, 640, 647, 653, 658, 678, 716, 727, 728, 729, 732, 734, 740, 766, 771, 774, 778, 813], "L": [153, 153, 174, 174, 186, 186, 194, 194, 212, 212, 229, 229, 242, 242, 258, 258, 280, 280, 311, 311, 332, 332, 343, 343, 352, 352, 358, 358, 374, 374, 377, 377, 380, 380, 392, 392, 417, 417, 422, 422, 438, 438, 448, 448, 459, 459, 467, 467, 473, 473, 487, 487, 498, 498, 513, 513, 531, 531, 534, 534, 541, 541, 562, 562, 587, 587, 592, 592, 609, 609, 615, 615, 632, 632, 659, 659, 667, 667, 718, 718, 724, 724, 737, 737, 754, 754, 772, 772, 799, 799]}, "dispersion_cm-1": {"(ζ, 0, 0)": {"ζ = 0": [0, 0, 0, 118, 118, 127, 127, 181, 198, 198, 200, 234, 247, 263, 266, 267, 274, 297, 297, 327, 327, 334, 337, 356, 356, 356, 360, 360, 368, 369, 390, 393, 403, 403, 403, 403, 419, 419, 431, 441, 442, 442, 445, 447, 461, 468, 474, 474, 493, 494, 494, 501, 517, 520, 520, 522, 530, 532, 532, 533, 533, 538, 538, 545, 547, 573, 605, 608, 613, 616, 643, 643, 644, 644, 648, 651, 670, 678, 696, 696, 712, 712, 729, 729, 738, 755, 785, 794, 820, 844], "ζ = 1/4*": [95, 107, 137, 149, 165, 168, 180, 190, 197, 199, 204, 238, 248, 265, 270, 273, 275, 293, 296, 317, 325, 330, 333, 335, 352, 355, 355, 357, 364, 378, 381, 383, 392, 396, 404, 410, 415, 416, 422, 432, 432, 441, 447, 456, 463, 466, 473, 477, 478, 481, 487, 495, 498, 501, 511, 514, 520, 529, 531, 536, 556, 560, 564, 569, 576, 585, 593, 594, 601, 613, 615, 636, 642, 643, 649, 652, 667, 674, 698, 710, 715, 724, 730, 736, 740, 752, 771, 792, 798, 832], "ζ = 1/2": [150, 154, 176, 177, 181, 183, 192, 204, 206, 214, 226, 230, 238, 243, 267, 268, 272, 276, 304, 324, 325, 334, 343, 345, 346, 355, 358, 358, 363, 370, 374, 382, 383, 394, 398, 401, 404, 412, 416, 426, 437, 445, 447, 455, 457, 463, 465, 468, 470, 473, 476, 490, 492, 500, 519, 521, 523, 526, 526, 535, 539, 554, 571, 571, 574, 579, 589, 599, 604, 606, 612, 623, 638, 640, 647, 653, 658, 678, 716, 727, 728, 729, 732, 734, 740, 766, 771, 774, 778, 813]}, "(ζ, ζ, 0)": {"ζ = 0": [0, 0, 0, 118, 118, 127, 127, 181, 198, 198, 200, 234, 247, 263, 266, 267, 274, 297, 297, 327, 327, 334, 337, 356, 356, 356, 360, 360, 368, 369, 390, 393, 403, 403, 403, 403, 419, 419, 431, 441, 442, 442, 445, 447, 461, 468, 474, 474, 493, 494, 494, 501, 517, 520, 520, 522, 530, 532, 532, 533, 533, 538, 538, 545, 547, 573, 605, 608, 613, 616, 643, 643, 644, 644, 648, 651, 670, 678, 696, 696, 712, 712, 729, 729, 738, 755, 785, 794, 820, 844], "ζ = 1/3": [155, 159, 166, 166, 176, 176, 209, 209, 211, 211, 236, 247, 248, 248, 251, 253, 253, 276, 285, 303, 327, 327, 339, 339, 345, 353, 356, 356, 369, 369, 369, 386, 386, 400, 407, 407, 416, 416, 429, 432, 432, 446, 458, 458, 466, 466, 473, 473, 476, 476, 495, 496, 496, 499, 508, 508, 509, 509, 517, 517, 536, 536, 543, 560, 578, 578, 595, 595, 608, 619, 619, 628, 638, 643, 646, 646, 660, 660, 721, 721, 727, 734, 734, 748, 768, 768, 768, 773, 773, 793], "ζ = 1/2": [150, 154, 176, 177, 181, 183, 192, 204, 206, 214, 226, 230, 238, 243, 267, 268, 272, 276, 304, 324, 325, 334, 343, 345, 346, 355, 358, 358, 363, 370, 374, 382, 383, 394, 398, 401, 404, 412, 416, 426, 437, 445, 447, 455, 457, 463, 465, 468, 470, 473, 476, 490, 492, 500, 519, 521, 523, 526, 526, 535, 539, 554, 571, 571, 574, 579, 589, 599, 604, 606, 612, 623, 638, 640, 647, 653, 658, 678, 716, 727, 728, 729, 732, 734, 740, 766, 771, 774, 778, 813]}, "(0, 0, ζ)": {"ζ = 0": [0, 0, 0, 118, 118, 127, 127, 181, 198, 198, 212, 234, 247, 263, 266, 266, 274, 297, 297, 327, 327, 334, 334, 337, 356, 356, 360, 360, 368, 390, 390, 403, 403, 403, 403, 419, 419, 431, 431, 441, 441, 442, 442, 461, 461, 474, 474, 493, 494, 494, 496, 501, 517, 520, 520, 522, 530, 530, 532, 533, 533, 538, 538, 547, 547, 548, 605, 613, 613, 616, 643, 643, 644, 644, 648, 651, 670, 678, 696, 696, 712, 712, 729, 729, 738, 755, 780, 794, 820, 823], "ζ = 1/4*": [32, 32, 61, 93, 93, 150, 150, 163, 191, 191, 214, 228, 247, 250, 271, 271, 292, 292, 300, 329, 329, 333, 333, 334, 357, 357, 359, 359, 373, 393, 393, 402, 402, 405, 405, 414, 416, 416, 433, 433, 440, 440, 463, 463, 465, 472, 472, 492, 496, 496, 496, 504, 508, 514, 514, 518, 532, 532, 534, 534, 539, 540, 540, 547, 547, 548, 607, 614, 615, 615, 630, 630, 648, 651, 659, 659, 671, 676, 688, 688, 717, 717, 728, 728, 740, 752, 782, 792, 820, 822], "ζ = 1/2": [63, 63, 63, 63, 118, 118, 173, 173, 173, 173, 219, 219, 248, 248, 281, 281, 281, 281, 323, 323, 331, 331, 331, 331, 358, 358, 358, 358, 389, 389, 398, 398, 398, 398, 410, 410, 410, 410, 436, 436, 436, 436, 468, 468, 468, 468, 485, 485, 497, 497, 504, 504, 504, 504, 511, 511, 533, 533, 533, 533, 545, 545, 545, 545, 545, 545, 610, 610, 620, 620, 620, 620, 650, 650, 673, 673, 675, 675, 675, 675, 723, 723, 723, 723, 746, 746, 788, 788, 821, 821]}}, "density_of_states": {"bin_width_cm-1": 50, "percent_of_modes": [0, 0, 2, 6, 6, 5, 7, 11, 9, 11, 10, 7, 8, 4, 7, 4, 1]}, "mean_frequency_cm-1": 462, "mean_frequency_by_element_cm-1": {"Ga": 247, "Al": 427, "O": 525}, "debye_temperature_of_the_mean_frequency_K": 886, "widest_gap_cm-1": 0, "zero_point_energy_meV_per_atom": 85.8, "vibrational_free_energy_meV_per_atom": {"50 K": 86, "100 K": 85, "200 K": 81, "298 K": 72, "600 K": 10, "1000 K": -124}, "vibrational_entropy_J_per_K_mol_atoms": {"50 K": 0.2, "100 K": 1.5, "200 K": 6.6, "298 K": 12.2, "600 K": 26.1, "1000 K": 38.0}, "isochoric_heat_capacity_J_per_K_mol_atoms": {"50 K": 0.7, "100 K": 3.8, "200 K": 11.5, "298 K": 16.6, "600 K": 22.3, "1000 K": 23.9}, "isochoric_specific_heat_at_298_K_J_per_g_K": 0.637, "mean_on_site_force_constant_N_per_m": {"Ga": 312, "Al": 327, "O": 283}, "rms_displacement_along_one_axis_at_298_K_Å": {"Ga": 0.055, "Al": 0.055, "O": 0.059}, "rms_displacement_along_one_axis_at_0_K_Å": {"Ga": 0.034, "Al": 0.042, "O": 0.048}, "rms_displacement_by_axis_at_298_K_Å": {"Ga": {"c": 0.057, "perpendicular to c": 0.054}, "Al": {"c": 0.057, "perpendicular to c": 0.055}, "O": {"c": 0.062, "perpendicular to c": 0.058}}}, "ground_state": {"method": "r²SCAN", "program": "dft", "energy_above_hull_meV_per_atom": 14, "magnetic_order": "none"}, "notes_on_the_results": {"notes": ["The zone's boundary is listed only where a wave doubles the cell. The softest mode there has 38% of its kinetic energy on Ga, 35% on O and 27% on Al, and moves the atoms mostly perpendicular to c.", "The spectrum has no gap wider than 6 cm⁻¹."]}, "run_times": {"this_property": ["r²SCAN single point (30 atoms, 72 k-points): 21 s on 4 vCPUs (AMD EPYC).", "r²SCAN single point, 24 runs: from 17 s (30 atoms, 72 k-points) to 48 s (60 atoms, 36 k-points) on 16 vCPUs (AMD EPYC), summing to 11 min.", "r²SCAN single point, 116 runs: from 19 s (60 atoms, 36 k-points) to 6.5 min (180 atoms, 12 k-points) on 16 vCPUs, summing to 2.4 h.", "r²SCAN DFPT permittivity and Born charges with their ground state (30 atoms, 50 k-points, further k-points of its own for the field's response): 11 s on 16 vCPUs (AMD EPYC).", "phonopy, phonon spectrum and thermal properties from given force constants (30 atoms): 37 s on 4 vCPUs (Intel Xeon).", "phonopy, phonon density of states from given force constants (30 atoms): 16 s on 4 vCPUs (Intel Xeon).", "phonopy, phonon dispersion from given force constants (30 atoms): 3 s on 4 vCPUs (Intel Xeon).", "Together these used 41 vCPU-hours."]}}